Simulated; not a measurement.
{"formula": "Cs2GeOSeS", "space_group": "C2/m", "property": "electric field gradients and quadrupole couplings", "method": {"name": "r²SCAN+rVV10", "program": "dft", "known_error": "In our tests on 74 crystals, 83 quadrupole couplings of various elements lay typically 10% from the measured ones, and within 25% four times in five, though small ones can be far off."}, "notes": ["The gradients are for atoms at rest. Vzz is the tensor's principal value of largest size. A coupling is the size of eQVzz/h, for the isotope's tabulated quadrupole moment Q (Stone, IAEA, INDC(NDS)-0833, 2021). A site's number counts its element's sites in the structure's order.", "The remaining notes are on the crystal's structure and ground state.", "The gap in r²SCAN+rVV10 is typically 20 to 30% too narrow, by our tests."], "caution": "Some of these results are doubtful; see the notes after them.", "structure": {"cell": {"a": 14.489, "b": 7.071, "c": 10.022, "beta": 131.46}, "sites": [["Cs", "4i", 0.0652, 0, 0.2963], ["Cs", "4i", 0.3079, 0, 0.2044], ["Ge", "4i", 0.3936, 0, 0.8321], ["O", "4g", 0, 0.3195, 0], ["Se", "4i", 0.2071, 0, 0.7611], ["S", "4i", 0.3891, 0, 0.6132]], "relaxed_in": "r²SCAN+rVV10", "starting_structure": "a calculated one from the Open Quantum Materials Database"}, "values": {"sites": {"Cs1": {"Vzz_1e21_V_per_m2": 7.25, "asymmetry": 0.72, "isotope": "133Cs", "quadrupole_coupling_size_MHz": 0.601, "highest_NQR_line_MHz": 0.122}, "Cs2": {"Vzz_1e21_V_per_m2": 7.73, "asymmetry": 0.58, "isotope": "133Cs", "quadrupole_coupling_size_MHz": 0.641, "highest_NQR_line_MHz": 0.132}, "Ge": {"Vzz_1e21_V_per_m2": 9.34, "asymmetry": 0.38, "isotope": "73Ge", "quadrupole_coupling_size_MHz": 44.3, "highest_NQR_line_MHz": 7.29}, "O": {"Vzz_1e21_V_per_m2": -9.36, "asymmetry": 0.9, "Vzz_axis": "at 89° to its shortest bond (to Ge)", "isotope": "17O", "quadrupole_coupling_size_MHz": 5.79, "highest_NQR_line_MHz": 1.56}, "Se": {"Vzz_1e21_V_per_m2": 37.1, "asymmetry": 0.12}, "S": {"Vzz_1e21_V_per_m2": 15.8, "asymmetry": 0.15, "isotope": "33S", "quadrupole_coupling_size_MHz": 26.5, "highest_NQR_line_MHz": 13.3}}}, "ground_state": {"method": "r²SCAN+rVV10", "program": "dft", "energy_above_hull_meV_per_atom": 16, "magnetic_order": "none"}, "notes_on_the_results": {"notes": ["By Löwdin's projections, O's p orbital along the axis of Vzz holds 1.83 electrons, and the two across it 1.58 each on average. These counts move charge from anions to cations, so they compare only between sites with like neighbours, and to about 0.03 electron. In our tests such counts followed large changes of a gradient, but not always those of about 10%.", "Where the asymmetry is near 1, Vzz's sign and axis say little."]}, "run_times": {"this_property": ["r²SCAN+rVV10 single point with electric field gradients (12 atoms, 108 k-points): 7 s on 16 vCPUs (AMD EPYC).", "r²SCAN+rVV10 single point (12 atoms, 108 k-points): 9 s on 16 vCPUs (AMD EPYC).", "Together these used 4.3 vCPU-minutes."]}}